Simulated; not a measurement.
{"formula": "Hf4Ru7Si6", "space_group": "Im-3m", "property": "plasma frequency and Fermi velocity", "method": {"name": "r²SCAN", "program": "The DFT code and BoltzTraP2 26.3.1", "known_error": "In our tests on 28 metals, its plasma frequencies missed the measured ones by 13% in the median and were mostly too high, most of all in the magnets Fe and FeSn, at 1.7 and 2.6 times the measured."}, "notes": ["BoltzTraP2 interpolated the bands from 47 irreducible k-points. The sums over the Fermi surface are at 300 K, without spin–orbit coupling. The plasma frequency is Drude's, unscreened. All electrons are taken to have one mean free path λ, which isn't calculated. Correlations that make electrons heavier are left out."], "values": {"plasma_frequency_eV": 1.17, "rms_fermi_velocity_1e5_m_per_s": 1.41, "resistivity_times_mean_free_path_1e-16_ohm_m2": 53.8}, "structure": {"cell": {"a": 7.991}, "sites": [["Hf", "8c", 0.25, 0.25, 0.25], ["Ru", "2a", 0, 0, 0], ["Ru", "12d", 0.25, 0, 0.5], ["Si", "12e", 0.3115, 0, 0]], "relaxed_in": "r²SCAN", "starting_structure": "a calculated one from the Alexandria database"}, "ground_state": {"method": "r²SCAN", "program": "dft", "energy_above_hull_meV_per_atom": 65, "magnetic_order": "none"}, "notes_on_the_results": {"notes": ["On their own k-mesh, these sums have 0.40 states per eV and atom at the Fermi level."]}, "run_times": {"this_property": ["r²SCAN single point with band energies (17 atoms, 6×6×6 k-mesh, bands at 20 k-points): 21 s on 4 vCPUs (Intel Xeon).", "r²SCAN single point with band energies, 2 runs (17 atoms, 6×6×6 k-mesh): 10 s (bands at 47 k-points) and 56 s (bands at 320 k-points) on 16 vCPUs (Intel Xeon).", "BoltzTraP2, band interpolation and Boltzmann transport, 2 runs (17 atoms): 3 s (9 bands, 20 irreducible k-points) and 3 s (10 bands, 47 irreducible k-points) on 4 vCPUs (AMD EPYC).", "Together these used 19 vCPU-minutes."]}}